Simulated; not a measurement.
{"formula": "C12H32N2O20P4Sn6", "space_group": "P-1", "property": "effective masses", "method": {"name": "r²SCAN+rVV10 without spin–orbit coupling or phonons, as the bare bands' conductivity masses, averaged over each edge's carriers at 300 K", "program": "The DFT code and BoltzTraP2 26.3.1", "known_error": "We have no test on bands as narrow as its holes', whose masses depend strongly on the functional, and whose real carriers often hop as small polarons, while in our tests the electrons' masses of 12 semiconductors were 8% off HSE06's."}, "notes": ["A carrier's mass is the harmonic mean over directions.", "The distance to the next band is the least at one k-point, among the states within 0.1 eV of the edge.", "A density-of-states mass gives the effective density of states at 300 K, and can lie under the conductivity mass where a band isn't parabolic.", "Values are capped at 50 mₑ. A heavier mass is only rough, and the interpolation's noise can make it far too light.", "Coordinates of k are in the reciprocal axes of the conventional cell.", "The remaining notes are on the crystal's structure and ground state.", "The gap in r²SCAN+rVV10 is typically 20 to 30% too narrow, by our tests."], "structure": {"cell": {"a": 6.712, "b": 10.74, "c": 11.439, "alpha": 88.31, "beta": 80.25, "gamma": 73.39}, "sites": [["N", "2i", 0.0546, 0.2101, 0.3268], ["H", "2i", 0.0291, 0.268, 0.2528], ["H", "2i", 0.051, 0.3772, 0.5725], ["H", "2i", 0.099, 0.8072, 0.5016], ["H", "2i", 0.1738, 0.0107, 0.3555], ["H", "2i", 0.1993, 0.4267, 0.3126], ["H", "2i", 0.2131, 0.0586, 0.2062], ["H", "2i", 0.2206, 0.5422, 0.6206], ["H", "2i", 0.268, 0.76, 0.6087], ["H", "2i", 0.2647, 0.1709, 0.447], ["H", "2i", 0.3053, 0.5785, 0.4725], ["H", "2i", 0.3572, 0.3777, 0.4233], ["H", "2i", 0.3799, 0.1904, 0.2981], ["H", "2i", 0.379, 0.9089, 0.4932], ["H", "2i", 0.4213, 0.0946, 0.5986], ["H", "2i", 0.4239, 0.817, 0.2886], ["H", "2i", 0.4319, 0.2524, 0.8259], ["Sn", "2i", 0.091, 0.695, 0.1762], ["Sn", "2i", 0.3361, 0.5814, 0.8785], ["Sn", "2i", 0.3287, 0.8956, 0.9786], ["C", "2i", 0.0205, 0.427, 0.4892], ["C", "2i", 0.0989, 0.072, 0.2882], ["C", "2i", 0.1327, 0.7445, 0.5772], ["C", "2i", 0.1716, 0.6026, 0.5455], ["C", "2i", 0.2137, 0.3711, 0.3942], ["C", "2i", 0.2453, 0.229, 0.3677], ["P", "2i", 0.1284, 0.9799, 0.7361], ["P", "2i", 0.2047, 0.3415, 0.0388], ["O", "2i", 0.0011, 0.6269, 0.8698], ["O", "2i", 0.0344, 0.0974, 0.8215], ["O", "2i", 0.1727, 0.3104, 0.9143], ["O", "2i", 0.2369, 0.0103, 0.6168], ["O", "2i", 0.2509, 0.7227, 0.0112], ["O", "2i", 0.2653, 0.8681, 0.8006], ["O", "2i", 0.2914, 0.4622, 0.0298], ["O", "2i", 0.3621, 0.2277, 0.0884], ["O", "2i", 0.4203, 0.7887, 0.208], ["O", "2i", 0.4695, 0.8602, 0.4232]], "relaxed_in": "r²SCAN+rVV10", "starting_structure": "a measured one from the Crystallography Open Database"}, "values": {"electron_mass_mₑ": 2.1, "electron_masses_by_direction_mₑ": {"at 2° from a": 0.85, "at 2° from the normal to the ac plane": 6.9, "normal to the ab plane": 8.7}, "electron_density_of_states_mass_mₑ": 4.4, "effective_density_of_conduction_states_at_300_K_per_cm3": 2.3e+20, "conduction_bottom_at": "zone-boundary point k = (0.5, 0, 0.5)", "distance_to_the_next_conduction_band_eV": 0.2, "hole_mass_mₑ": 8.2, "hole_masses_by_direction_mₑ": {"at 4° from a": 3.3, "at 15° from [01−1]": 20, "at 14° from [1−1−1]": "over 50"}, "hole_density_of_states_mass_mₑ": 7.4, "effective_density_of_valence_states_at_300_K_per_cm3": 5e+20, "valence_top_at": "zone-boundary point k = (0, 0.5, 0)", "distance_to_the_next_valence_band_eV": 0.16}, "ground_state": {"method": "r²SCAN+rVV10", "program": "dft", "energy_above_hull_meV_per_atom": 78, "magnetic_order": "none"}, "notes_on_the_results": {"notes": ["The conduction band comes within 0.02 eV of its bottom at the zone-boundary point k = (0, 0.5, 0) too.", "Holes, whose edge lies at the zone-boundary point k = (0, 0.5, 0): 3.34 mₑ at 4° from a, 19.8 at 15° from [01−1] and 66 at 14° from [1−1−1], with a harmonic mean of 8.22. Their density-of-states mass, with all bands and valleys, is 7.39 mₑ. At the edge's own wavevector, the next band lies 0.38 eV lower. Among the states within 0.1 eV of the edge, that vertical distance falls to about 0.16 eV."]}, "run_times": {"this_property": ["r²SCAN+rVV10 single point with band energies, 6 runs (76 atoms, 16 k-points): from 25 s (bands at 38 k-points) to 3.1 min (bands at 271 k-points) on 16 vCPUs (AMD EPYC), summing to 8.7 min.", "BoltzTraP2, band interpolation and Boltzmann transport (76 atoms, 6 bands, 613 irreducible k-points): 15 s on 4 vCPUs (AMD EPYC).", "Together these used 2.3 vCPU-hours."]}}